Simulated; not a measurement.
{"formula": "Rb2AlH5", "space_group": "P4/mmm", "property": "Bader charges", "method": {"name": "r²SCAN, with Bader's analysis of the density", "program": "our DFT code", "known_error": "In our tests on over 100 crystals, our DFT code's and VASP's mean charges of an element differed by 0.01 e in the median, and by about 0.3 e at most, in perchlorates, where our DFT code's match a calculation with all the electrons."}, "notes": ["A Bader charge is not an oxidation state: in a salt it's usually smaller, and in an alloy it also counts how the atoms share the space.", "Our own script averages the atoms' charges, and gives any maximum of the density on a bond between two like atoms of a non-metal or metalloid to those atoms.", "The remaining notes are on the crystal's structure and ground state.", "The gap in r²SCAN is typically 20 to 30% too narrow, by our tests."], "caution": "The crystal's structure or ground state is in some doubt; see the notes after the results.", "structure": {"cell": {"a": 6.105, "c": 3.723}, "sites": [["Rb", "2e", 0, 0.5, 0.5], ["Al", "1a", 0, 0, 0], ["H", "1b", 0, 0, 0.5], ["H", "4j", 0.2007, 0.2007, 0]], "relaxed_in": "r²SCAN", "starting_structure": "a calculated one, made by putting other elements into a structure from the Materials Project or the Crystallography Open Database and relaxing it with the learned potential PET-OMat"}, "values": {"mean_charges_e": {"Rb": 0.81, "Al": 2.32, "H": -0.79}, "mean_basin_volumes_Å3": {"Rb": 27.2, "Al": 4.8, "H": 13.4}}, "ground_state": {"method": "r²SCAN", "program": "our DFT code", "energy_above_hull_meV_per_atom": 0, "magnetic_order": "none"}, "notes_on_the_results": {"notes": ["The basins leave out 9% of the cell, where the density is under 0.001 electrons per bohr³.", "The remaining notes are on the crystal's structure and ground state.", "Learned potentials relaxed some other structures of this formula and put them higher, and DFT didn't calculate them, so one may still be lower."]}, "run_times": {"this_property": ["Our DFT code, r²SCAN single point with Bader charges (8 atoms, 252 k-points): 6 s on 4 vCPUs (Intel Xeon)."]}}